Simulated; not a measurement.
{"formula": "BiHfSbO6", "space_group": "P-31c", "property": "Mössbauer parameters", "of": {"nucleus": "121Sb"}, "method": {"name": "r²SCAN", "program": "dft", "known_error": "In our tests its isomer shifts missed 16 measured ones by 0.5 mm/s on average, and its quadrupole couplings missed 83 measured ones of various elements, three of them Sb's, by 10% in the median."}, "notes": ["The parameters are for atoms at rest. Velocities are for the γ ray of 37.13 keV. The coupling is eQVzz, for the ground level's tabulated quadrupole moment Q of −543 mb (Stone, IAEA, INDC(NDS)-0833, 2021).", "The isomer shift is against InSb, from the density at the nucleus by a straight line that is fitted to the measured shifts of 16 sites. In our tests that line put InSb itself at +0.47 mm/s, and not at zero. How well it ranks similar crystals hasn't been tested.", "Spin–orbit coupling is left out, which can move the gradients at and beside Bi, Hf and Sb. In our tests it moved some heavy elements' by next to nothing, and Bi's in Bi₂Se₃ by over half.", "The remaining notes are on the crystal's structure and ground state.", "With spin–orbit coupling a gap in r²SCAN is usually too narrow, so it needn't be nearer the real one than the gap without."], "values": {"sites": {"Sb": {"isomer_shift_mm_per_s": 8.1, "quadrupole_coupling_mm_per_s": -1.26, "Vzz_1e21_V_per_m2": 2.88, "asymmetry": 0, "Vzz_axis": "along c"}}}, "structure": {"cell": {"a": 5.406, "c": 9.839}, "sites": [["Bi", "2b", 0, 0, 0], ["Hf", "2c", "1/3", "2/3", 0.25], ["Sb", "2d", "2/3", "1/3", 0.25], ["O", "12i", 0.0133, 0.3714, 0.6392]], "relaxed_in": "r²SCAN", "starting_structure": "a calculated one from the Alexandria database"}, "ground_state": {"method": "r²SCAN", "program": "dft", "energy_above_hull_meV_per_atom": 78, "magnetic_order": "none"}, "notes_on_the_results": {"notes": ["By Löwdin's projections, Sb's valence shell holds 0.98 s and 1.77 p electrons, of which the p orbital along the axis of Vzz holds 0.58 electrons, and the two across it 0.59 each on average. These counts move charge from anions to cations, so they compare only between sites with like neighbours, and to about 0.03 electron. In our tests an imbalance of under 0.2 electron followed the gradient poorly. In a few test crystals an s electron was worth about −19 mm/s of shift, and a p electron +1.", "The remaining notes are on the crystal's structure and ground state.", "Without spin–orbit coupling, a wide gap in r²SCAN of an oxide of Bi is typically within about 10% of the measured edge of absorption."]}, "run_times": {"this_property": ["r²SCAN single point with electric field gradients (18 atoms, 196 k-points): 16 s on 4 vCPUs (AMD EPYC).", "r²SCAN single point (18 atoms, 196 k-points): 24 s on 4 vCPUs (AMD EPYC).", "Together these used 2.7 vCPU-minutes."]}}